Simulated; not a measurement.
{"formula": "AgMgZnF6", "space_group": "C2/c", "property": "altermagnetism and spin splitting", "method": {"name": "r²SCAN", "program": "dft", "known_error": "Its classing of a given order agreed with a second analysis for all 137 antiferromagnets in our tests, so it is as sure as the calculated order and structure."}, "notes": ["In the calculated order, spins are opposed in all of the Ag–Ag pairs at 4.70 Å and in none at 5.16 Å. The real crystal's pattern can be another.", "The remaining notes are on the crystal's structure and ground state.", "r²SCAN can choose the wrong magnetic order, or give one to a crystal that really has none."], "caution": "The crystal's structure or ground state is in some doubt; see the notes after the results.", "structure": {"cell": {"a": 5.16, "b": 9.247, "c": 9.407, "beta": 91.7}, "sites": [["Ag", "4a", 0, 0, 0], ["Mg", "4e", 0, 0.3504, 0.25], ["Zn", "4e", 0, 0.6827, 0.25], ["F", "8f", 0.1575, 0.4879, 0.8629], ["F", "8f", 0.1826, 0.1537, 0.869], ["F", "8f", 0.1876, 0.2019, 0.3577]], "relaxed_in": "r²SCAN", "starting_structure": "a calculated one from the Alexandria database"}, "values": {"is_altermagnet": false, "largest_spin_moment_within_a_sphere_μB": 0.6, "best_other_order_less_best_altermagnet_meV_per_magnetic_atom": -1.2}, "ground_state": {"method": "r²SCAN", "program": "dft", "energy_above_hull_meV_per_atom": 47, "magnetic_order": "antiferromagnetic"}, "notes_on_the_results": {"notes": ["It isn't an altermagnet, since a translation takes one spin's atoms to the other's, which makes the two spins' bands the same at every k-point. Of the orders that were searched, the best altermagnet lies 1.2 meV per Ag higher.", "The remaining notes are on the crystal's structure and ground state.", "The crystal's relaxation began in space group P-31c with 18 atoms in the primitive cell, and didn't keep that symmetry.", "Against the structure on which the magnetic orders were first compared, the lowest one's relaxation strains the crystal by up to 2.2% and shifts atoms by up to 0.24 Å.", "Without a U, the gap in r²SCAN of a compound with moments on an open d shell can be several times too narrow."]}}